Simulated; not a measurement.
{"formula": "Al2SnOCl6", "space_group": "P2_1/c", "property": "refractive index and optical absorption", "method": {"name": "r²SCAN+rVV10 by independent particles, moved to HSE06's gap, without excitons, local fields, phonons or spin–orbit coupling", "program": "dft", "known_error": "In our tests on 54 crystals with direct gaps over 1.2 eV, it missed the refractive index measured below the gap by 3% on average, while Abbe numbers were about a quarter too high, and absorption near the edge was often only half the measured."}, "notes": ["Local fields would lower the index and the absorption most for light polarised perpendicular to its chains.", "Coordinates of k are in the reciprocal axes of the conventional cell.", "The remaining notes are on the crystal's structure and ground state.", "The gap of a halide in r²SCAN+rVV10 is typically 25 to 35% too narrow, by our tests.", "With spin–orbit coupling a gap in r²SCAN+rVV10 is usually too narrow, so it needn't be nearer the real one than the gap without."], "caution": "Some of these results are doubtful; see the notes after them.", "values": {"refractive_index_at_long_wavelengths": 1.78, "electronic_permittivity": 3.16, "refractive_index_at_589_nm": 1.82, "refractive_index_at_589_nm_by_polarisation": {"at 11° from a": 1.8, "along b": 1.82, "at 31° from c": 1.83}, "birefringence_at_long_wavelengths": 0.034, "birefringence_at_589_nm": 0.039, "abbe_number": 28, "onset_of_direct_absorption_at_1_per_μm_eV": 4.98, "onset_above_band_gap_eV": 0.05, "onset_of_direct_absorption_at_10_per_μm_eV": 5.22, "direct_absorption_at_589_nm_per_μm": 0, "efficiency_of_an_ideal_solar_cell_0.5_μm_thick_by_direct_absorption_percent": 0.0}, "structure": {"cell": {"a": 9.337, "b": 12.003, "c": 12.432, "beta": 132.04}, "sites": [["Al", "4e", 0.0511, 0.0112, 0.1272], ["Al", "4e", 0.3649, 0.6163, 0.6313], ["Sn", "4e", 0.2279, 0.5219, 0.0191], ["O", "4e", 0.1415, 0.558, 0.5551], ["Cl", "4e", 0.0047, 0.1396, 0.4747], ["Cl", "4e", 0.0608, 0.0908, 0.8037], ["Cl", "4e", 0.2545, 0.1257, 0.2907], ["Cl", "4e", 0.3016, 0.7246, 0.47], ["Cl", "4e", 0.4398, 0.5161, 0.3192], ["Cl", "4e", 0.4953, 0.6869, 0.8358]], "relaxed_in": "r²SCAN+rVV10", "starting_structure": "a measured one from the Crystallography Open Database"}, "ground_state": {"method": "r²SCAN+rVV10", "program": "dft", "energy_above_hull_meV_per_atom": 12, "magnetic_order": "none"}, "notes_on_the_results": {"notes": ["Every transition is moved up by 0.60 eV, which makes the least direct gap 4.98 eV, as in HSE06. The band gap in HSE06 is 4.93 eV, and without phonons nothing is absorbed between the two.", "The transition across r²SCAN+rVV10's least direct gap, at the zone-boundary point k = (0, 0.5, 0.5), is forbidden or nearly so: its Kane energy 2|p|²/m is under 0.01 eV. The first transition at that point whose mean Kane energy is 1 eV or more lies 0.22 eV higher.", "Some polarisation reaches 1 per μm at 4.98 eV, and at 5.28 eV all of them do, a spread of 0.30 eV. The first polarisation lies perpendicular to the ab plane and the last along a, 89° apart. In between, the strongest absorption falls back to 0.97 per μm, at 5.16 eV.", "Up to 12 eV, the mean ε₂, smoothed by 0.1 eV, has 5 peaks, of which the lowest in energy and the most prominent are 3.5 at 5.3 eV, 3.6 at 5.9 eV, 3.8 at 6.3 eV and 4.1 at 11.3 eV.", "Spin–orbit coupling, which is left out, narrows the least direct gap by 0.10 eV, and may move the onsets by as much.", "The onsets share the error of HSE06's gap. In our tests on crystals other than halides to which it gave 4 to 6 eV, HSE06 missed 14 measured band gaps by 0.4 eV on average, nearly always too narrow, and 28 edges of absorption by as much, either way.", "The remaining notes are on the crystal's structure and ground state.", "The ground state's band edges weren't searched for again with spin–orbit coupling, so its gap with that may be too wide."]}, "run_times": {"this_property": ["HSE06 single point with band energies (40 atoms, 6 k-points, bands at 7 k-points): 38 s on 32 vCPUs (AMD EPYC).", "r²SCAN+rVV10 single point with independent-particle optics (40 atoms, 16 k-points, 8-point k-mesh for the optics, 322 bands, k·p interpolation between the k-points): 65 s on 16 vCPUs (AMD EPYC).", "r²SCAN+rVV10 single point with independent-particle optics (40 atoms, 16 k-points, 1 k-point for the optics, 92 empty bands): 37 s on 16 vCPUs (AMD EPYC).", "Together these used 47 vCPU-minutes."]}}